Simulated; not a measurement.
{"formula": "Ti3In", "space_group": "Pm-3n", "property": "relaxed structure and formation energy", "method": {"name": "r²SCAN", "program": "dft", "known_error": "On alloys and other crystals with few anions or none in our tests, it missed measured formation enthalpies by 0.05 eV per atom and volumes by 1.5% on average. Its competing phases and elements may have used any of our builds. Put on one zero, their energies agreed within 0.13 meV per atom in nine of ten, but about one magnetic run in fifty ended in another state."}, "notes": ["A learned potential took the relaxation's first steps, and DFT finished it. No distortion of lower symmetry was looked for, except any that an order of spins or orbitals brings, so the crystal may be unstable against one.", "The hull is built from a list of measured and predicted phases of these elements, in the same method. Most of those were relaxed by a learned potential and then loosely by DFT, which in a few left the potential's cell as it was.", "In our tests the cohesive energies of 22 transition metals missed by 0.4 eV per atom on average, and a compound carries its elements' errors in proportion.", "The states at the Fermi level are averaged over about 0.1 eV.", "The formation energy is relative to ω-Ti (lower in r²SCAN than its usual form) and tetragonal In.", "r²SCAN can give a metal moments that are too large, or that the real one lacks, and can choose the wrong order."], "caution": "Some of these results are doubtful; see the notes after them.", "values": {"formation_energy_eV_per_atom": -0.179, "energy_above_hull_meV_per_atom": 18, "cohesive_energy_eV_per_atom": 4.29, "band_gap_eV": 0.0, "states_at_fermi_level_per_eV_per_atom": 1.12, "unenhanced_sommerfeld_coefficient_mJ_per_K2_per_mol_of_atoms": 2.65, "density_g_per_cm3": 5.94, "volume_Å3_per_atom": 18.07, "magnetic_order": "antiferromagnetic", "kind_of_order_is_decided_in_this_method": false, "net_moment_μB_per_formula_unit": 0.0, "dimensions_of_bonding": 3, "is_polar": false, "nearest_neighbours_Å": {"Ti–Ti": 2.62, "Ti–In": 2.93}, "neighbours": {"Ti": "10 Ti (2 at 2.62 and 8 at 3.21 Å) and 4 In at 2.93 Å", "In": "12 Ti at 2.93 Å [icosahedron]"}, "lowest_mixture_of_other_formulas": [{"formula": "Ti5In", "space_group": "Cmmm", "share_of_atoms": 0.5, "formation_energy_eV_per_atom": -0.124, "structure_is_from": "Alexandria"}, {"formula": "Ti2In", "space_group": "I4/mmm", "share_of_atoms": 0.5, "formation_energy_eV_per_atom": -0.227, "structure_is_from": "OQMD"}], "energy_above_that_mixture_meV_per_atom": -3}, "structure": {"cell": {"a": 5.248}, "sites": [["Ti", "6c", 0.25, 0, 0.5], ["In", "2a", 0, 0, 0]], "relaxed_in": "r²SCAN", "before_relaxation": {"source": "a calculated one from the Alexandria database", "space_group": "Pm-3n", "cell": {"a": 5.241}, "sites": [["Ti", "6c", 0.25, 0, 0.5], ["In", "2a", 0, 0, 0]]}}, "notes_on_the_results": {"notes": ["The crystal lies 18 meV per atom above another structure of this formula, one from the Materials Project in space group I4/mmm. That structure has a formation energy of −0.197 eV per atom and 18.2 Å³ per atom, and is listed with 4 atoms in its primitive cell. On its own mesh of k-points, that structure's gap is zero in r²SCAN.", "Another structure of this formula, one from the Materials Project in space group P6_3/mmc, lies 2 meV per atom above the crystal, which counts as a tie, and has nearly the same volume.", "The magnetic order is undecided, since the lowest states are too close to rank with confidence.", "In its magnetic order, a distortion shifts atoms by up to 0.01 Å, which is averaged out in the structure that is given."]}, "run_times": {"relaxation_and_ground_state": ["The learned potential PET-MAD, first guess at the structure, which DFT may not use (8 atoms): 12 s on 4 vCPUs (AMD EPYC).", "r²SCAN single point, 17 runs: from 5 s (8 atoms, 256 k-points, light settings) to 62 s (16 atoms, 128 k-points, spin-polarised, light settings) on 4 vCPUs (Intel Xeon), summing to 8.4 min.", "r²SCAN single point, 4 runs (16 atoms, spin-polarised): from 11 s (128 k-points, light settings) to 46 s (432 k-points) on 16 vCPUs (Intel Xeon), summing to 1.8 min.", "r²SCAN relaxation, 2 runs (8 atoms, 256 k-points, spin-polarised): 17 s (5 steps) and 34 s (4 steps) on 4 vCPUs (Intel Xeon).", "r²SCAN relaxation (16 atoms, 175 k-points, spin-polarised, 5 steps): 69 s on 16 vCPUs (Intel Xeon).", "r²SCAN single point with band energies (16 atoms, 432 k-points, bands at 98 k-points, spin-polarised): 75 s on 16 vCPUs (Intel Xeon).", "Together these used 1.8 vCPU-hours."]}}